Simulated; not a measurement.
{"formula": "TlAg2ICl2", "space_group": "P2_1/m", "property": "effective masses", "method": {"name": "r²SCAN+rVV10 without spin–orbit coupling or phonons, as the bare bands' conductivity masses, averaged over each edge's carriers at 300 K", "program": "The DFT code and BoltzTraP2 26.3.1", "known_error": "In our tests against HSE06 with spin–orbit coupling, r²SCAN's mean masses were 8% off for the electrons of 12 semiconductors and 13% off for the holes of nine, which were mostly too light."}, "notes": ["A carrier's mass is the harmonic mean over directions.", "The distance to the next band is the least at one k-point, among the states within 0.1 eV of the edge.", "Spin–orbit coupling on its heavy atoms can change the masses markedly.", "Coordinates of k are in the reciprocal axes of the conventional cell.", "The remaining notes are on the crystal's structure and ground state.", "r²SCAN+rVV10 puts Cu's and Ag's filled d levels too high, so such a compound's gap is typically 1 to 2 eV too narrow, and can close.", "With spin–orbit coupling a gap in r²SCAN+rVV10 is usually too narrow, so it needn't be nearer the real one than the gap without."], "structure": {"cell": {"a": 7.341, "b": 5.67, "c": 8.43, "beta": 107.63}, "sites": [["Tl", "2e", 0.1686, 0.25, 0.3584], ["Ag", "4f", 0.401, 0.5006, 0.8253], ["I", "2e", 0.7554, 0.25, 0.9379], ["Cl", "2e", 0.093, 0.25, 0.688], ["Cl", "2e", 0.6135, 0.25, 0.4358]], "relaxed_in": "r²SCAN+rVV10", "starting_structure": "a calculated one from the Open Quantum Materials Database"}, "values": {"electron_mass_mₑ": 0.59, "electron_masses_by_direction_mₑ": {"at 19° from [10−1]": 0.41, "along b": 0.59, "at 10° from [101]": 1.0}, "electron_density_of_states_mass_mₑ": 0.6, "effective_density_of_conduction_states_at_300_K_per_cm3": 1.2e+19, "conduction_bottom_at": "zone-boundary point k = (0, 0, 0.5)", "distance_to_the_next_conduction_band_eV": 1.16, "hole_mass_mₑ": 2.6, "hole_masses_by_direction_mₑ": {"along b": 1.9, "at 12° from a": 2.4, "at 12° from the normal to the ab plane": 4.9}, "hole_density_of_states_mass_mₑ": 3.3, "effective_density_of_valence_states_at_300_K_per_cm3": 1.5e+20, "valence_top_at": "zone-boundary point k = (0, 0, 0.5)", "distance_to_the_next_valence_band_eV": 0.03}, "ground_state": {"method": "r²SCAN+rVV10", "program": "dft", "energy_above_hull_meV_per_atom": 26, "magnetic_order": "none"}, "run_times": {"this_property": ["r²SCAN+rVV10 single point with band energies, 6 runs (12 atoms, 36 k-points): from 6 s (bands at 53 k-points) to 29 s (bands at 265 k-points) on 16 vCPUs, summing to 1.9 min.", "BoltzTraP2, band interpolation and Boltzmann transport (12 atoms, 7 bands, 633 irreducible k-points): 28 s on 4 vCPUs (AMD EPYC).", "Together these used 31 vCPU-minutes."]}}